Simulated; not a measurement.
{"formula": "CuAl2Cr3S8", "space_group": "R3m", "property": "orbital make-up of the electronic states", "method": {"name": "r²SCAN, with Löwdin's projections of the states", "program": "our DFT code", "known_error": "In our tests on 61 crystals, our DFT code and VASP agreed within 0.05 eV on a centre and 1 point on a share nine times in ten, but another choice of orbitals often changes a share by 10 to 60% of itself, and typically moves a centre by 0.1 eV, or by 0.3 for an early metal's d and 0.7 for a metal's p."}, "notes": ["Our DFT code projects the states on free atoms' orbitals, made orthogonal by Löwdin's method, and our own script averages over energy, so counts and shares are approximate.", "A shell's centre is the mean energy of the middle 80% of its filled states, over all its element's atoms, and its marks are the means around their 10% and 90% points. Its count includes its share of the bonds, so a formally empty shell has one too.", "Energies are from the valence-band top, and states are counted down to −12 eV, or −17 for Al 3p, Cr 3d and S 3p. A shell may have gaps between its marks, so its centre is a mean and needn't be a level. Weight in a distant band can pull a mark far out, and the centre too.", "The shares of the highest filled and the lowest empty state are means over any states that are degenerate with them. Those within 0.3 eV can differ, since a flatter band nearby can outweigh that state.", "The rest of the states lies in shells that aren't named, such as most elements' outer s, or in no orbital, as between the atoms. Most metals' empty p shells aren't projected on, so their neighbours' counts and shares take in part of that weight.", "The remaining notes are on the crystal's structure and ground state.", "r²SCAN can choose the wrong magnetic order, or give one to a crystal that really has none."], "caution": "The crystal's structure or ground state is in some doubt; see the notes after the results.", "structure": {"cell": {"a": 7.019, "c": 17.247}, "sites": [["Cu", "3a", 0, 0, 0], ["Al", "3a", 0, 0, 0.2509], ["Al", "3a", 0, 0, 0.6333], ["Cr", "9b", 0.1707, 0.8293, 0.4584], ["S", "3a", 0, 0, 0.3826], ["S", "3a", 0, 0, 0.8678], ["S", "9b", 0.1571, 0.8429, 0.713], ["S", "9b", 0.1775, 0.8225, 0.2082]], "relaxed_in": "r²SCAN", "starting_structure": "a calculated one from the Materials Project"}, "values": {"filled_shells": {"Cu 3d": {"electrons_per_atom": 9.7, "centre_eV": -1.56, "lower_mark_eV": -3.5, "upper_mark_eV": -0.4}, "Al 3p": {"electrons_per_atom": 1.6, "centre_eV": null, "lower_mark_eV": null, "upper_mark_eV": -2.5}, "Cr 3d": {"electrons_per_atom": 4.7, "centre_eV": -2.37, "lower_mark_eV": -5.6, "upper_mark_eV": -0.9}, "S 3p": {"electrons_per_atom": 4.7, "centre_eV": -3.47, "lower_mark_eV": -5.7, "upper_mark_eV": -1.2}}, "shares_within_0.3_eV_of_the_valence_band_top_percent": {"S 3p": 48, "Cu 3d": 35, "Cr 3d": 12, "Al 3p": 1, "the rest": 5}, "shares_within_0.3_eV_of_the_conduction_band_bottom_percent": {"Cr 3d": 59, "S 3p": 22, "Al 3p": 4, "Cu 3d": 1, "the rest": 14}, "shares_of_the_highest_filled_state_percent": {"S 3p": 58, "Cu 3d": 30, "Cr 3d": 7, "Al 3p": 1, "the rest": 4}, "shares_of_the_lowest_empty_state_percent": {"Cr 3d": 70, "S 3p": 8, "Al 3p": 1, "the rest": 21}}, "ground_state": {"method": "r²SCAN", "program": "our DFT code", "energy_above_hull_meV_per_atom": 0, "magnetic_order": "antiferromagnetic"}, "notes_on_the_results": {"notes": ["Part of Al 3p lies far down, among the s bands, which pull its lower mark down to −13.7 eV, and can pull its centre too, which comes out at −7.73 eV, so neither is given as a value.", "The remaining notes are on the crystal's structure and ground state.", "Without a U, the gap in r²SCAN of a compound with moments on an open d shell can be several times too narrow."]}, "run_times": {"this_property": ["Our DFT code, r²SCAN single point with density of states (28 atoms, 48 k-points, 384-point k-mesh for the density of states, spin-polarised): 4.3 min on 16 vCPUs (AMD EPYC)."]}}